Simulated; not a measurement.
{"formula": "LaNiIn5", "space_group": "P4/mmm", "property": "Bader charges", "method": {"name": "r²SCAN, with Bader's analysis of the density", "program": "our DFT code", "known_error": "In our tests on over 100 crystals, our DFT code's and VASP's mean charges of an element differed by 0.01 e in the median, and by about 0.3 e at most, in perchlorates, where our DFT code's match a calculation with all the electrons."}, "notes": ["Sites are numbered by element in the order of the structure's list, and are given only where an element's atoms differ by 0.05 e or more.", "A Bader charge is not an oxidation state: in a salt it's usually smaller, and in an alloy it also counts how the atoms share the space.", "Our own script averages the atoms' charges, and gives any maximum of the density on a bond between two like atoms of a non-metal or metalloid to those atoms.", "Electrons between the atoms, as in an electride, count as an atom's unless the density has a maximum there."], "values": {"mean_charges_e": {"La": 1.23, "Ni": -0.52, "In": -0.14}, "charges_of_unlike_sites_e": {"In1": -0.41, "In2": -0.08}, "mean_basin_volumes_Å3": {"La": 22.9, "Ni": 16.6, "In": 25.3}}, "structure": {"cell": {"a": 4.659, "c": 7.648}, "sites": [["La", "1a", 0, 0, 0], ["Ni", "1b", 0, 0, 0.5], ["In", "1c", 0.5, 0.5, 0], ["In", "4i", 0, 0.5, 0.3115]], "relaxed_in": "r²SCAN", "starting_structure": "a calculated one from the Alexandria database"}, "ground_state": {"method": "r²SCAN", "program": "our DFT code", "energy_above_hull_meV_per_atom": 4, "magnetic_order": "none"}, "run_times": {"this_property": ["Our DFT code, r²SCAN single point with Bader charges (7 atoms, 512 k-points): 23 s on 4 vCPUs (AMD EPYC)."]}}